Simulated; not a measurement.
{"formula": "Ca4CuAgN2", "space_group": "Amm2", "property": "relaxed structure and formation energy", "method": {"name": "r²SCAN", "program": "dft", "known_error": "On compounds other than oxides and halides in our tests, it missed measured formation enthalpies by 0.06 eV per atom and volumes by 1.6% on average. Its competing phases and elements may have used any of our builds. Put on one zero, their energies agreed within 0.13 meV per atom in nine of ten, but about one magnetic run in fifty ended in another state."}, "notes": ["A learned potential took the relaxation's first steps, and DFT finished it. No distortion of lower symmetry was looked for, except any that an order of spins or orbitals brings, so the crystal may be unstable against one.", "The hull is built from a list of measured and predicted phases of these elements, in the same method. Most of those were relaxed by a learned potential and then loosely by DFT, which in a few left the potential's cell as it was.", "In our tests the cohesive energies of 22 transition metals missed by 0.4 eV per atom on average, and a compound carries its elements' errors in proportion.", "The states at the Fermi level are averaged over about 0.1 eV.", "A label such as Ca1 counts that element's sites, in the structure's order.", "The formation energy is relative to fcc Ca, fcc Cu, fcc Ag and N₂ molecules.", "Our list of phases has no other structure of this formula, so none was compared."], "caution": "Some of these results are doubtful; see the notes after them.", "values": {"formation_energy_eV_per_atom": -0.631, "energy_above_hull_meV_per_atom": 61, "cohesive_energy_eV_per_atom": 3.71, "band_gap_eV": 0.0, "states_at_fermi_level_per_eV_per_atom": 0.11, "unenhanced_sommerfeld_coefficient_mJ_per_K2_per_mol_of_atoms": 0.26, "density_g_per_cm3": 3.8, "volume_Å3_per_atom": 19.63, "magnetic_order": "none", "dimensions_of_bonding": 3, "is_polar": true, "nearest_neighbours_Å": {"Ca–N": 2.38, "Cu–Ag": 2.69}, "neighbours": {"Ca1": "4 N (2 at 2.43 and 2 at 2.46 Å), 5 Ca (4 at 3.24 and 1 at 3.26 Å) and 1 Cu at 3.36 Å", "Ca2": "2 N at 2.39 Å (96° apart), 2 Cu at 3.07 Å, 1 Ca at 3.26 Å and 4 Ag at 3.28 Å", "Ca3": "2 N at 2.38 Å (97° apart), 2 Ag at 3.09 Å, 1 Ca at 3.24 Å and 4 Cu at 3.29 Å", "Ca4": "4 N (2 at 2.43 and 2 at 2.46 Å), 5 Ca at 3.24 Å and 1 Ag at 3.35 Å", "Cu": "2 Ag at 2.69 Å (128° apart) and 7 Ca (2 at 3.07, 4 at 3.29 and 1 at 3.36 Å)", "Ag": "2 Cu at 2.69 Å (128° apart) and 7 Ca (2 at 3.09, 4 at 3.28 and 1 at 3.35 Å)", "N1 and N2": "6 Ca at 2.38 to 2.46 Å [NCa₆ octahedron, angles 83 to 97°]"}, "shortest_distances_of_other_pairs_Å": {"Cu–Cu": 3.56, "Ag–Ag": 3.56}, "lowest_mixture_of_other_formulas": [{"formula": "Ca2AgN", "space_group": "Cmcm", "share_of_atoms": 0.5, "formation_energy_eV_per_atom": -0.707, "structure_is_by_analogy": true}, {"formula": "Ca2N", "space_group": "R-3m", "share_of_atoms": 0.225, "formation_energy_eV_per_atom": -0.897, "structure_is_from": "the Materials Project"}, {"formula": "CaCu5", "space_group": "P6/mmm", "share_of_atoms": 0.15, "formation_energy_eV_per_atom": -0.115, "structure_is_from": "the Materials Project"}, {"formula": "Ca3N2", "space_group": "Ia-3", "share_of_atoms": 0.125, "formation_energy_eV_per_atom": -0.953, "structure_is_from": "the Materials Project"}], "energy_above_that_mixture_meV_per_atom": 61}, "structure": {"cell": {"a": 4.84, "b": 3.558, "c": 18.238}, "sites": [["Ca", "2a", 0, 0, 0], ["Ca", "2a", 0, 0, 0.1786], ["Ca", "2b", 0.5, 0, 0.3892], ["Ca", "2b", 0.5, 0, 0.5671], ["Cu", "2a", 0, 0, 0.8157], ["Ag", "2b", 0.5, 0, 0.7508], ["N", "2a", 0, 0, 0.591], ["N", "2b", 0.5, 0, 0.9763]], "relaxed_in": "r²SCAN", "before_relaxation": {"source": "a calculated one from the Open Quantum Materials Database", "space_group": "Amm2", "cell": {"a": 4.871, "b": 3.555, "c": 18.19}, "sites": [["Ca", "2a", 0, 0, 0], ["Ca", "2a", 0, 0, 0.1797], ["Ca", "2b", 0.5, 0, 0.3895], ["Ca", "2b", 0.5, 0, 0.5681], ["Cu", "2a", 0, 0, 0.8198], ["Ag", "2b", 0.5, 0, 0.7494], ["N", "2a", 0, 0, 0.5917], ["N", "2b", 0.5, 0, 0.9768]]}}, "notes_on_the_results": {"notes": ["Through their 4 N, Ca1 and Ca4 each share edges with 5 Ca, and corners with 10 Ca (Ca–N–Ca 94 to 179°). Through their 2 N, Ca2 and Ca3 each share an edge with 1 Ca, and corners with 8 Ca (Ca–N–Ca 96 to 179°). That count leaves out Cu and Ag.", "No moments survive from a start with parallel spins.", "It has no gap, as the valence and conduction bands overlap, by at least 0.23 eV.", "Its bands, in r²SCAN, touch or overlap only slightly, and that functional can close a real gap."]}, "run_times": {"relaxation_and_ground_state": ["The learned potential PET-MAD, first guess at the structure, which DFT may not use (8 atoms): 14 s on 4 vCPUs (AMD EPYC).", "r²SCAN single point, 4 runs (8 atoms): from 15 s (200 k-points, light settings) to 32 s (560 k-points) on 4 vCPUs (AMD EPYC), summing to 89 s.", "r²SCAN relaxation (8 atoms, 120 k-points, 5 steps): 35 s on 4 vCPUs (Intel Xeon).", "r²SCAN relaxation (8 atoms, 288 k-points, 4 steps): 9 s on 16 vCPUs (AMD EPYC).", "r²SCAN single point with band energies, 2 runs (8 atoms, 336 k-points): 14 s (bands at 266 k-points) and 24 s (bands at 764 k-points) on 16 vCPUs (AMD EPYC).", "r²SCAN single point with band energies, 2 runs (8 atoms, 336 k-points): 20 s (bands at 35 k-points) and 44 s (bands at 30 k-points) on 4 vCPUs.", "Together these used 26 vCPU-minutes."]}}